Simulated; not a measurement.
{"material": "amorphous Si₅₄Al₄₆ oxynitride with 26% N", "family": "silicate glasses and oxynitrides", "design": {"base": "Al", "second": "Si", "second_percent": 54, "third": null, "third_percent": 0, "fourth": null, "fourth_percent": 0, "nitrogen": 26}, "nominal_atomic_percent": {"Al": 17.92, "N": 15.87, "O": 45.17, "Si": 21.04}, "method": "One cell of this glass, which learned potentials quenched from the melt and DFT then relaxed. One cell's values scatter about the glass's. Springs kept the hot anions from pairing. So fast a quench leaves more disorder than a real glass has, and the composition may really crystallise or unmix. VASP then calculated the cells in r²SCAN+rVV10 at one k-point, without spin. A cell counts as relaxed if no force is over 0.15 eV/Å. A learned potential proposes how the ions follow a strain or a field, and directions in which it slides are pinned. That can leave one cell's modulus a fifth too high. The moduli are Voigt's averages, an upper bound. Neighbours are counted within 1.32 times the cation's usual distance to its three nearest anions, and their means are over the cations. The mean bond length averages each kind of bond's median. The formation energy is from the elements' crystals and molecules, whose runs had their own cutoff and k-meshes, with no correction. The electrons' responses are plain r²SCAN's. The spectrum is of independent electrons on a finer mesh, with the empty bands raised by HSE06's shift. Tauc's line is fitted where α is 30,000 to 200,000 per cm, and no gap is given where it ends well below the cells' lowest transitions. The index is at 633 nm, from ε∞ in a finite field, with that spectrum's dispersion.", "check_against_measurements": {"summary": "Against measurements on dense films and bulk glasses of oxides and oxynitrides, this method's mean error, and its root-mean-square error in a change, were: density 1% low and 5% (45 cases); Young's modulus 18% low and 21% (29 cases); index 1% high and 3% (34 cases); dielectric constant κ 3% low and 37% (76 cases); Tauc gap 13% low and 23% (31 cases, and 1 with no value). Over amorphous materials of all sorts, they were 1% high and 2% for 50 bond lengths, and 1% high and 13% for 53 coordination numbers. No formation energy or thermal conductivity was compared.", "properties": {"density": {"bar": "met", "least_change_taken_as_resolved": "12%"}, "Young's modulus": {"bar": "missed, with an error in a change of 21% (23% among films), against a bar of 11% and 64% for predicting no change", "least_change_taken_as_resolved": "26%"}, "refractive index": {"bar": "missed, with an error in a change of 4.1% among films, against a bar of 3.5% and 19% for predicting no change", "least_change_taken_as_resolved": "7%"}, "dielectric constant κ": {"bar": "missed, with an error in a change of 37% (45% among films), against a bar of 15% and 90% for predicting no change", "least_change_taken_as_resolved": "57%"}, "Tauc gap": {"bar": "missed, with an error in a change of 23%, against a bar of 9% and 39% for predicting no change", "least_change_taken_as_resolved": "26%"}, "mean bond length": {"bar": "missed, with an error in a change of 2.7% among films, against a bar of 2% and 22% for predicting no change", "least_change_taken_as_resolved": "4%"}, "mean coordination number": {"bar": "missed, with an error in a change of 13% (15% among films), against a bar of 10% and 69% for predicting no change", "least_change_taken_as_resolved": "17%"}}}, "atoms_in_the_cell": {"Al": 18, "N": 16, "O": 45, "Si": 21}, "density_g_per_cm3": 2.907, "youngs_modulus_gpa": 131.366, "mean_coordination": 4.154, "mean_bond_length_angstrom": 1.745, "formation_energy_ev_per_atom": -2.477, "static_dielectric_constant": 7.466, "refractive_index": 1.722, "tauc_gap_ev": 5.594, "bulk_modulus_gpa": 105.339, "shear_modulus_gpa": 50.832, "electronic_dielectric_constant": 2.914, "hse06_gap_between_levels_at_gamma_ev": 4.571, "failures": [], "structure_from_the_learned_potential": {"cubic_cell_side_angstrom": 10.508, "positions_angstrom": {"Al": [[8.825, 0.601, 0.204], [4.521, 0.734, 4.141], [4.4, 4.276, 7.677], [9.535, 1.371, 4.317], [6.55, 8.081, 7.344], [6.815, 0.643, 5.552], [2.955, 4.618, 5.407], [4.466, 1.376, 9.665], [8.287, 9.659, 2.956], [0.871, 5.769, 4.265], [1.473, 0.975, 9.643], [3.62, 8.857, 2.185], [6.12, 0.885, 1.481], [2.811, 1.327, 6.765], [3.053, 7.845, 4.88], [0.833, 9.164, 10.48], [3.128, 9.451, 8.035], [7.274, 3.284, 7.522]], "N": [[6.269, 7.187, 5.727], [7.031, 4.531, 4.367], [2.105, 6.354, 5.651], [8.612, 5.902, 10.107], [3.018, 4.669, 1.061], [7.191, 1.558, 7.09], [7.051, 7.826, 0.181], [8.614, 4.451, 7.254], [2.059, 8.904, 3.795], [4.357, 0.2, 2.313], [0.292, 0.22, 4.952], [3.066, 3.34, 6.786], [2.785, 1.804, 0.163], [9.668, 5.308, 4.652], [2.998, 0.801, 5.034], [10.029, 8.299, 9.545]], "O": [[6.122, 5.009, 0.568], [8.092, 0.323, 4.338], [3.747, 5.858, 7.896], [10.304, 6.148, 7.994], [4.461, 8.181, 0.814], [4.648, 3.374, 9.142], [10.426, 8.485, 6.722], [7.171, 3.604, 9.212], [9.667, 0.358, 7.397], [1.709, 4.13, 9.197], [0.639, 4.029, 6.566], [0.735, 6.75, 2.893], [6.001, 4.479, 6.905], [9.854, 1.647, 2.657], [5.275, 8.458, 8.645], [4.493, 5.329, 5.198], [9.243, 2.72, 5.32], [2.241, 4.554, 3.794], [1.405, 1.873, 8.089], [2.201, 9.83, 9.543], [1.703, 0.548, 2.533], [5.572, 9.929, 4.962], [7.076, 8.499, 3.376], [1.743, 8.569, 1.343], [8.815, 2.309, 0.348], [1.863, 7.635, 8.272], [6.701, 2.23, 2.566], [9.9, 9.038, 2.576], [9.034, 4.051, 2.358], [4.891, 4.181, 3.034], [0.093, 0.286, 0.015], [3.926, 0.64, 8.059], [8.001, 10.455, 9.33], [5.431, 10.389, 10.375], [5.611, 2.199, 0.36], [7.827, 6.168, 2.324], [0.642, 3.237, 0.931], [3.233, 2.49, 2.789], [7.711, 10.494, 1.492], [5.624, 2.027, 4.756], [1.783, 10.195, 7.061], [7.934, 7.199, 8.139], [7.355, 9.585, 6.888], [4.454, 7.967, 3.74], [3.542, 8.26, 6.597]], "Si": [[7.329, 6.112, 0.771], [1.601, 3.463, 7.734], [9.706, 2.821, 1.577], [1.766, 0.094, 4.139], [8.068, 0.292, 7.773], [5.94, 8.333, 4.452], [8.814, 5.61, 8.415], [5.563, 8.721, 10.281], [2.994, 1.239, 1.832], [8.466, 7.627, 9.74], [9.61, 4.149, 5.921], [2.055, 3.639, 0.243], [3.343, 4.098, 2.551], [2.785, 6.856, 7.152], [8.432, 5.077, 3.439], [6.083, 3.237, 3.629], [0.823, 8.315, 2.709], [5.946, 3.652, 10.194], [6.058, 5.46, 5.5], [0.243, 10.084, 6.493], [0.209, 7.687, 8.105]]}}, "structure_relaxed_by_dft": {"cubic_cell_side_angstrom": 10.488, "positions_angstrom": {"Al": [[8.81, 0.585, 0.208], [4.515, 0.732, 4.132], [4.392, 4.265, 7.663], [9.51, 1.369, 4.307], [6.539, 8.063, 7.328], [6.804, 0.624, 5.555], [2.949, 4.615, 5.391], [4.471, 1.391, 9.635], [8.273, 9.634, 2.951], [0.868, 5.751, 4.251], [1.473, 0.969, 9.615], [3.603, 8.842, 2.175], [6.106, 0.879, 1.47], [2.805, 1.312, 6.745], [3.055, 7.825, 4.87], [0.843, 9.138, 10.465], [3.139, 9.428, 8.032], [7.255, 3.276, 7.515]], "N": [[6.267, 7.173, 5.711], [7.023, 4.514, 4.365], [2.094, 6.344, 5.644], [8.593, 5.898, 10.103], [3.02, 4.663, 1.045], [7.157, 1.548, 7.098], [7.034, 7.822, 0.189], [8.601, 4.433, 7.248], [2.055, 8.882, 3.789], [4.347, 0.198, 2.305], [0.282, 0.216, 4.944], [3.066, 3.33, 6.762], [2.78, 1.816, 0.157], [9.643, 5.307, 4.646], [2.987, 0.808, 5.014], [10.015, 8.282, 9.532]], "O": [[6.099, 5.018, 0.58], [8.073, 0.318, 4.329], [3.74, 5.843, 7.89], [10.29, 6.126, 7.988], [4.444, 8.171, 0.804], [4.637, 3.358, 9.122], [10.395, 8.462, 6.711], [7.157, 3.624, 9.202], [9.647, 0.359, 7.4], [1.708, 4.121, 9.166], [0.643, 4.026, 6.538], [0.732, 6.723, 2.874], [5.988, 4.466, 6.893], [9.843, 1.659, 2.652], [5.266, 8.45, 8.622], [4.484, 5.324, 5.184], [9.221, 2.715, 5.308], [2.235, 4.553, 3.778], [1.401, 1.867, 8.063], [2.213, 9.811, 9.537], [1.694, 0.545, 2.521], [5.557, 9.905, 4.947], [7.054, 8.483, 3.352], [1.758, 8.549, 1.343], [8.785, 2.295, 0.34], [1.865, 7.625, 8.264], [6.688, 2.214, 2.565], [9.881, 9.018, 2.553], [9.016, 4.06, 2.337], [4.886, 4.171, 3.028], [0.095, 0.284, 0.013], [3.924, 0.646, 8.044], [7.985, 10.395, 9.322], [5.428, 10.386, 10.35], [5.599, 2.207, 0.374], [7.805, 6.169, 2.338], [0.632, 3.241, 0.906], [3.213, 2.493, 2.776], [7.697, 10.471, 1.492], [5.614, 2.02, 4.759], [1.786, 10.169, 7.052], [7.914, 7.182, 8.127], [7.338, 9.566, 6.861], [4.444, 7.94, 3.72], [3.544, 8.247, 6.584]], "Si": [[7.314, 6.114, 0.783], [1.605, 3.455, 7.703], [9.683, 2.824, 1.562], [1.754, 0.091, 4.131], [8.045, 0.285, 7.768], [5.926, 8.308, 4.437], [8.8, 5.582, 8.42], [5.555, 8.71, 10.262], [2.986, 1.237, 1.822], [8.447, 7.627, 9.724], [9.585, 4.147, 5.91], [2.058, 3.634, 0.234], [3.34, 4.1, 2.535], [2.779, 6.843, 7.142], [8.417, 5.073, 3.436], [6.074, 3.226, 3.63], [0.826, 8.291, 2.703], [5.928, 3.659, 10.187], [6.051, 5.451, 5.488], [0.242, 10.063, 6.488], [0.209, 7.666, 8.096]]}}, "run_times": ["melt and quench on the learned potential PET-MAD-S 1.6 (with VASP's single points, to correct its pressure), 6 runs (100 to 103 atoms): 3,263 to 7,128 s each on 4 vCPUs (AMD EPYC, Intel Xeon).", "r²SCAN+rVV10 relaxation in VASP, 6 runs (100 to 103 atoms): 221 to 487 s each on 16 vCPUs (AMD EPYC, Intel Xeon).", "r²SCAN response to a field in VASP, 4 runs (100 to 103 atoms): 627 to 1,031 s each on 16 vCPUs (AMD EPYC, Intel Xeon).", "r²SCAN+rVV10 force constants in VASP, 4 runs (100 to 103 atoms): 520 to 682 s each on 16 vCPUs (AMD EPYC, Intel Xeon).", "r²SCAN+rVV10 elastic constants in VASP, 6 runs (100 to 103 atoms): 631 to 1,048 s each on 16 vCPUs (AMD EPYC, Intel Xeon).", "HSE06 levels in VASP, 4 runs (100 to 103 atoms): 88 to 183 s each on 16 vCPUs (AMD EPYC, Intel Xeon).", "r²SCAN optical spectrum in VASP, 4 runs (100 to 103 atoms): 240 to 565 s each on 16 vCPUs (AMD EPYC, Intel Xeon)."]}